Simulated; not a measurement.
{"material": "amorphous SiO₂/largely crystalline HfO₂ with an oxide layer of Pr", "family": "dipole layers between amorphous silica and largely crystalline hafnia", "design": {"dopant": "Pr", "codopant": null, "share": 50}, "added_cations_1e14_per_cm2": {"Pr": 7.26}, "method": "Learned potentials made this structure. NEP89 quenched the two films, and PET-MAD relaxed them, and then, with every mass set to 25 u, melted the middle of the stack at 5000 K, held it at 3200 K for 4.5 ps, cooled it to 1400 K in 9 ps and then to 100 K, and relaxed it. r²SCAN in our DFT code at 500 eV (PAW, Γ point, dipole correction) then relaxed it for up to 12 steps, towards 0.12 eV/Å. Atoms tagged 0 stayed where the potentials put them, and those tagged 2 moved as one body. The undoped stacks' and crystalline oxides' values were calculated beforehand in our DFT code, with the same PAW files. A threshold shift is the vacuum step of a blank, which is the same stack with a layer of HfO₂, less this stack's. The learned potential is poor for open 4f shells, so it melted La in place of Pr, and only the DFT relaxation tells the two apart. There Pr is trivalent, with its 4f electrons held in the core, so their levels are left out of the gap.", "check_against_measurements": "This method missed its check: for six elements, differences between mean shifts were 0.32 V off, where 0.25 was allowed and predicting no change gives 0.44. That supports a large change's direction, and not its size. The other quantities are unchecked. No measured shift was compared for Pr.", "limits": "There is no silicon channel, gate metal or fixed charge, and the layer was put at the interface by hand. The potentials have no explicit long-range electrostatics. PET-MAD's energies favour large dipoles more than r²SCAN's do, so it probably exaggerates differences between layers. The slab's free faces can set its gap. The melt's height is fixed by an assumed volume for each oxide, which the added thickness mostly repeats.", "note": "This is one small glass. Its step scatters from glass to glass by 0.6 to 1.2 V, depending on the layer, so only the mean of many is a prediction. A state's shares are as our DFT code divides it among the atoms, and another division would give other shares.", "caution": "Some of these results are doubtful; see the notes after them.", "zero_of_the_shifts": "The blank only adds HfO₂ to HfO₂, which should shift nothing, yet its vacuum step lies 0.26 ± 0.05 V from that of the stack with no layer, for an unknown cause. So the zero of these shifts is unsure by about that much, and those from the blank were mostly more negative than the measured ones.", "threshold_shift_of_all_cells_V": {"mean": -0.682, "standard_error": 0.071, "cells": 128, "mean_from_the_stack_with_no_layer": -0.417}, "r2SCAN": {"vacuum_step_hafnia_less_silica_eV": -1.281, "slab_gap_eV": 4.142, "highest_filled_state_shares": {"O": 0.95, "Si": 0.02, "Hf": 0.01, "Pr": 0.02}, "lowest_empty_state_shares": {"O": 0.44, "Si": 0.01, "Hf": 0.11, "Pr": 0.45}, "threshold_shift_V": -0.009, "largest_force_left_eV_per_angstrom": 0.1, "dopants": {"Pr": {"effective_coordination_number": 5.6, "oxygen_bond_angstrom": 2.422, "share_of_its_oxygens_on_Si": 0.45, "share_of_its_oxygens_on_Hf": 0.55}}, "Si_O_Si_bridges": 41, "oxygens_on_one_Si": 14, "O_O_bonds": 0}, "structure_from_the_learned_potentials": {"cell_angstrom": [10.5, 10.5, 30.0], "elements": "O Si O Si O O O Si Si Si Si O O O O O O O Si O O O O O O O O Si Si O O O Si Si Si Si O O O O O Si O Si Si O O Si O O O Si Si Si O O Si O O O O O O O O O O Si Si O O Si O O O Hf Hf O O O O Hf Hf O O Hf O O O Hf Hf O Hf O O O O O O Hf Hf Hf O Hf Hf O O O O O O O O O Hf Hf Hf O O O O Hf Hf O O O Hf O O Hf O Hf Hf O Hf O O O O Hf O O O O Pr O O Pr O Pr Pr O O Pr O O O O O Pr O O Pr Pr", "tags": "00011100100010000111001100100010110000110000111000011111110011111011111012211122112222122111112111222211121111111112222122222211112121212212222211111111111111111111", "positions_angstrom": [[5.39, 8.342, 6.069], [2.246, 3.444, 6.153], [2.34, 6.485, 8.137], [2.034, 8.85, 11.905], [9.135, 5.201, 11.003], [7.251, 7.62, 12.687], [1.194, 2.421, 5.435], [0.856, 8.887, 6.651], [7.747, 4.674, 10.313], [4.861, 2.137, 6.768], [2.404, 6.354, 6.508], [0.125, 1.775, 7.76], [9.064, 9.987, 11.049], [1.341, 10.381, 6.214], [5.27, 7.155, 8.385], [6.27, 3.005, 6.779], [5.158, 4.375, 8.628], [3.187, 3.897, 10.244], [1.14, 1.365, 11.491], [4.964, 6.334, 12.713], [3.773, 2.955, 5.86], [7.704, 4.504, 8.663], [6.14, 7.447, 15.069], [4.871, 4.988, 15.139], [3.962, 6.274, 6.139], [1.108, 8.76, 8.249], [2.303, 8.07, 10.47], [6.443, 4.4, 7.632], [5.823, 9.786, 6.683], [7.312, 9.922, 6.094], [7.044, 0.688, 10.007], [1.628, 7.661, 5.913], [4.089, 5.613, 13.851], [7.894, 2.008, 16.313], [0.986, 2.712, 8.74], [5.941, 8.342, 9.24], [6.418, 5.698, 6.64], [5.719, 9.681, 8.311], [1.317, 10.287, 11.602], [8.01, 9.219, 14.767], [4.353, 1.982, 8.319], [0.433, 1.247, 6.257], [5.031, 0.62, 6.209], [8.786, 10.09, 6.647], [7.565, 7.69, 14.309], [5.39, 8.067, 10.755], [3.345, 9.214, 12.743], [1.553, 7.498, 9.15], [9.752, 8.802, 6.384], [9.444, 0.815, 5.795], [1.853, 4.984, 5.818], [2.588, 3.79, 11.751], [0.13, 5.115, 10.421], [6.082, 6.974, 11.754], [10.316, 1.866, 12.204], [3.472, 4.295, 13.014], [6.643, 1.87, 11.001], [5.152, 2.462, 10.711], [0.121, 3.906, 9.388], [8.699, 10.322, 8.262], [7.534, 8.466, 9.528], [6.645, 5.729, 10.844], [6.572, 1.732, 15.413], [0.386, 6.548, 9.765], [1.452, 1.765, 9.94], [2.088, 3.343, 7.752], [1.206, 4.741, 11.666], [8.167, 9.983, 9.747], [4.422, 3.173, 9.438], [7.593, 3.177, 10.899], [6.655, 1.361, 12.541], [5.295, 6.881, 6.783], [6.037, 7.491, 20.83], [7.752, 0.51, 24.561], [7.424, 9.26, 22.747], [4.612, 5.744, 20.434], [5.157, 6.306, 16.722], [0.883, 7.505, 20.988], [10.193, 0.515, 24.51], [4.895, 9.267, 22.551], [0.791, 6.192, 18.748], [2.249, 0.53, 18.868], [1.061, 4.01, 23.036], [2.501, 4.009, 24.562], [4.942, 7.515, 24.509], [8.898, 5.76, 24.136], [8.867, 7.548, 20.78], [7.752, 4.01, 24.565], [2.174, 2.26, 22.748], [7.288, 0.808, 19.459], [7.454, 7.625, 19.312], [8.941, 0.283, 20.414], [7.127, 4.004, 18.965], [4.096, 7.987, 16.687], [2.502, 0.509, 24.562], [7.811, 3.453, 17.097], [8.501, 5.593, 19.17], [0.927, 0.487, 20.881], [7.424, 2.262, 22.749], [3.646, 5.76, 24.137], [3.647, 9.259, 24.136], [6.311, 4.012, 23.037], [0.475, 1.794, 18.6], [10.184, 5.949, 20.45], [10.193, 9.133, 20.396], [2.174, 9.26, 22.748], [1.874, 0.268, 16.796], [3.216, 2.296, 18.687], [3.58, 7.449, 20.009], [0.438, 4.003, 20.684], [3.613, 9.507, 18.577], [6.066, 4.101, 20.857], [5.658, 5.443, 18.648], [6.334, 9.423, 19.016], [4.454, 2.407, 20.369], [1.06, 0.51, 23.037], [8.898, 2.261, 24.138], [10.193, 4.016, 24.506], [10.147, 2.267, 22.552], [9.03, 8.704, 18.54], [7.752, 7.51, 24.562], [1.062, 7.51, 23.034], [8.897, 9.26, 24.137], [2.502, 7.509, 24.56], [10.146, 9.27, 22.55], [10.145, 5.769, 22.551], [4.672, 9.303, 20.329], [4.527, 10.491, 15.059], [6.024, 0.528, 20.963], [2.437, 7.72, 18.149], [2.174, 5.759, 22.748], [10.177, 2.074, 20.416], [6.311, 7.51, 23.036], [1.057, 7.964, 16.518], [6.311, 0.51, 23.036], [8.349, 2.65, 19.822], [7.424, 5.76, 22.75], [10.193, 7.515, 24.507], [8.836, 6.722, 14.669], [3.647, 2.259, 24.138], [4.896, 2.266, 22.554], [4.942, 4.014, 24.509], [4.942, 0.512, 24.508], [4.895, 5.769, 22.552], [6.108, 9.595, 16.415], [7.821, 0.763, 17.461], [1.016, 8.052, 12.928], [0.587, 6.001, 13.939], [6.954, 7.2, 17.399], [9.593, 6.459, 16.968], [1.832, 4.096, 18.073], [2.382, 2.24, 12.218], [3.288, 5.848, 17.668], [2.755, 8.955, 14.929], [1.064, 9.248, 18.913], [5.909, 2.29, 18.941], [3.419, 4.193, 20.407], [3.57, 0.55, 20.556], [9.216, 1.55, 15.487], [10.233, 10.299, 16.95], [2.855, 6.5, 14.343], [0.507, 4.996, 16.035], [8.808, 0.426, 13.101], [4.862, 1.817, 13.997]]}, "structure_after_r2SCAN": {"cell_angstrom": [10.5, 10.5, 30.0], "elements": "O Si O Si O O O Si Si Si Si O O O O O O O Si O O O O O O O O Si Si O O O Si Si Si Si O O O O O Si O Si Si O O Si O O O Si Si Si O O Si O O O O O O O O O O Si Si O O Si O O O Hf Hf O O O O Hf Hf O O Hf O O O Hf Hf O Hf O O O O O O Hf Hf Hf O Hf Hf O O O O O O O O O Hf Hf Hf O O O O Hf Hf O O O Hf O O Hf O Hf Hf O Hf O O O O Hf O O O O Pr O O Pr O Pr Pr O O Pr O O O O O Pr O O Pr Pr", "tags": "00011100100010000111001100100010110000110000111000011111110011111011111012211122112222122111112111222211121111111112222122222211112121212212222211111111111111111111", "positions_angstrom": [[5.39, 8.342, 6.069], [2.246, 3.444, 6.153], [2.34, 6.485, 8.137], [2.149, 8.92, 11.843], [9.149, 5.168, 11.013], [7.384, 7.58, 12.538], [1.194, 2.421, 5.435], [0.856, 8.887, 6.651], [7.774, 4.65, 10.298], [4.861, 2.137, 6.768], [2.404, 6.354, 6.508], [0.125, 1.775, 7.76], [8.994, 10.028, 11.053], [1.341, 10.381, 6.214], [5.27, 7.155, 8.385], [6.27, 3.005, 6.779], [5.158, 4.375, 8.628], [3.146, 3.879, 10.2], [1.115, 1.337, 11.462], [5.062, 6.266, 12.608], [3.773, 2.955, 5.86], [7.704, 4.504, 8.663], [6.269, 7.364, 14.857], [5.076, 4.773, 14.923], [3.962, 6.274, 6.139], [1.108, 8.76, 8.249], [2.359, 8.078, 10.433], [6.443, 4.4, 7.632], [5.823, 9.786, 6.683], [7.312, 9.922, 6.094], [7.019, 0.725, 9.87], [1.628, 7.661, 5.913], [4.234, 5.475, 13.712], [8.083, 1.801, 16.084], [0.986, 2.712, 8.74], [5.941, 8.342, 9.24], [6.418, 5.698, 6.64], [5.719, 9.681, 8.311], [1.287, 10.261, 11.517], [8.217, 9.088, 14.666], [4.353, 1.982, 8.319], [0.433, 1.247, 6.257], [5.031, 0.62, 6.209], [8.786, 10.09, 6.647], [7.728, 7.585, 14.143], [5.407, 8.079, 10.754], [3.471, 9.416, 12.6], [1.553, 7.498, 9.15], [9.752, 8.802, 6.384], [9.444, 0.815, 5.795], [1.853, 4.984, 5.818], [2.584, 3.727, 11.71], [0.143, 5.102, 10.439], [6.159, 6.96, 11.671], [10.302, 1.862, 12.166], [3.569, 4.184, 12.912], [6.618, 1.859, 10.902], [5.132, 2.484, 10.69], [0.121, 3.906, 9.388], [8.699, 10.322, 8.262], [7.534, 8.465, 9.503], [6.677, 5.735, 10.736], [6.888, 1.591, 15.016], [0.41, 6.544, 9.804], [1.463, 1.764, 9.925], [2.088, 3.343, 7.752], [1.227, 4.722, 11.688], [8.139, 9.996, 9.734], [4.402, 3.181, 9.417], [7.582, 3.161, 10.893], [6.599, 1.251, 12.391], [5.295, 6.881, 6.783], [6.032, 7.252, 20.529], [7.749, 0.266, 24.24], [7.42, 9.016, 22.427], [4.609, 5.508, 20.119], [5.266, 6.114, 16.48], [0.903, 7.276, 20.675], [10.189, 0.271, 24.189], [4.892, 9.023, 22.23], [0.848, 5.976, 18.476], [2.279, 0.307, 18.474], [1.058, 3.766, 22.715], [2.498, 3.765, 24.242], [4.939, 7.271, 24.189], [8.894, 5.517, 23.815], [8.882, 7.308, 20.485], [7.748, 3.766, 24.244], [2.171, 2.016, 22.428], [7.318, 0.582, 19.163], [7.474, 7.356, 19.043], [8.972, 0.026, 20.065], [7.17, 3.76, 18.704], [4.23, 7.788, 16.479], [2.499, 0.266, 24.242], [7.954, 3.231, 16.872], [8.568, 5.324, 18.912], [0.933, 0.224, 20.575], [7.421, 2.018, 22.428], [3.643, 5.516, 23.816], [3.644, 9.015, 23.815], [6.308, 3.768, 22.717], [0.527, 1.557, 18.289], [10.226, 5.701, 20.155], [10.23, 8.889, 20.068], [2.171, 9.016, 22.427], [1.92, -0.058, 16.449], [3.284, 2.051, 18.301], [3.573, 7.216, 19.727], [0.473, 3.754, 20.347], [3.623, 9.254, 18.3], [6.066, 3.843, 20.546], [5.77, 5.285, 18.408], [6.374, 9.171, 18.706], [4.473, 2.164, 20.02], [1.057, 0.267, 22.716], [8.894, 2.017, 23.817], [10.189, 3.772, 24.186], [10.143, 2.024, 22.231], [9.09, 8.385, 18.219], [7.749, 7.266, 24.241], [1.058, 7.267, 22.714], [8.894, 9.016, 23.816], [2.498, 7.265, 24.24], [10.142, 9.026, 22.23], [10.142, 5.525, 22.23], [4.681, 9.083, 20.022], [4.614, 10.454, 15.051], [6.028, 0.295, 20.635], [2.494, 7.459, 17.866], [2.171, 5.515, 22.427], [10.213, 1.816, 20.091], [6.308, 7.267, 22.716], [1.053, 7.663, 16.145], [6.308, 0.266, 22.715], [8.362, 2.407, 19.576], [7.421, 5.516, 22.429], [10.19, 7.272, 24.186], [8.953, 6.566, 14.497], [3.644, 2.016, 23.817], [4.893, 2.022, 22.233], [4.938, 3.771, 24.188], [4.939, 0.268, 24.188], [4.892, 5.525, 22.232], [6.224, 9.383, 16.202], [7.896, 0.52, 17.177], [1.267, 8.093, 12.957], [0.778, 6.015, 13.949], [7.118, 6.898, 17.104], [9.585, 6.158, 16.782], [1.831, 3.877, 17.803], [2.371, 2.191, 12.202], [3.393, 5.612, 17.433], [2.894, 8.875, 14.782], [1.085, 9.006, 18.567], [5.952, 2.062, 18.598], [3.436, 3.942, 20.073], [3.576, 0.333, 20.214], [9.456, 1.34, 15.351], [10.23, 9.873, 16.605], [3.063, 6.377, 14.298], [0.618, 4.71, 15.883], [8.717, 0.516, 13.107], [4.91, 1.738, 13.861]]}, "notes_on_the_results": {"known_limit": "Where our DFT code holds a lanthanide's 4f shell in the core, it uses pslibrary's PAW files with an added f projector. That projector was set by agreement with VASP, so a repeat in VASP isn't wholly independent. "}, "run_times": ["melt and quench of 2 cells with the learned potential PET-MAD, 64 runs (164 atoms): 1,977 to 4,476 s each on 4 vCPUs (AMD EPYC, Intel Xeon).", "r²SCAN relaxation in our DFT code, 128 runs (164 atoms): 141 to 1,120 s each on 16 vCPUs (AMD EPYC, Intel Xeon).", "HSE06 single point in our DFT code, 4 runs (164 atoms): 504 to 854 s each on 16 vCPUs (AMD EPYC, Intel Xeon)."]}